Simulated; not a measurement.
{"material": "amorphous Sn₅₉Zn₄₁ oxide", "family": "amorphous oxide semiconductors", "design": {"base": "Sn", "second": "Zn", "second_percent": 41, "third": null, "third_percent": 0, "fourth": null, "fourth_percent": 0}, "nominal_atomic_percent": {"O": 61.39, "Sn": 22.78, "Zn": 15.83}, "method": "One cell of this glass, which learned potentials quenched from the melt and DFT then relaxed. One cell's values scatter about the glass's. Springs kept the hot anions from pairing. So fast a quench leaves more disorder than a real glass has, and the composition may really crystallise or unmix. VASP then calculated the cells in r²SCAN+rVV10 at one k-point, without spin. A cell counts as relaxed if no force is over 0.15 eV/Å. A learned potential proposes how the ions follow a strain or a field, and directions in which it slides are pinned. That can leave one cell's modulus a fifth too high. The moduli are Voigt's averages, an upper bound. Neighbours are counted within 1.32 times the cation's usual distance to its three nearest anions, and their means are over the cations. The mean bond length averages each kind of bond's median. The formation energy is from the elements' crystals and molecules, whose runs had their own cutoff and k-meshes, with no correction. The electrons' responses are plain r²SCAN's. ε∞ is from our DFT code, by perturbation theory on a 3×3×3 mesh, with the cells as VASP had relaxed them. The ions' part of κ is VASP's, with Born charges from a finite field at one k-point. The spectrum is VASP's, of independent electrons on a 3×3×3 mesh, with the empty bands raised by HSE06's shift. Tauc's line is fitted where α is 30,000 to 200,000 per cm, and no gap is given where it ends well below the cells' lowest transitions. The index is at 633 nm, from our DFT code's ε∞, with that spectrum's dispersion.", "check_against_measurements": {"summary": "Against measurements on dense films and bulk glasses of oxides and oxynitrides, this method's mean error, and its root-mean-square error in a change, were: density 1% low and 5% (45 cases); Young's modulus 18% low and 21% (29 cases); index 1% high and 3% (34 cases); dielectric constant κ 3% low and 37% (76 cases); Tauc gap 13% low and 23% (31 cases, and 1 with no value). Over amorphous materials of all sorts, they were 1% high and 2% for 50 bond lengths, and 1% high and 13% for 53 coordination numbers. No formation energy or thermal conductivity was compared. Those cases had ε∞ from VASP's finite field at one k-point, so the index and κ with our DFT code's ε∞ haven't been compared with measurements.", "properties": {"density": {"bar": "met", "least_change_taken_as_resolved": "12%"}, "Young's modulus": {"bar": "missed, with an error in a change of 21% (23% among films), against a bar of 11% and 64% for predicting no change", "least_change_taken_as_resolved": "26%"}, "refractive index": {"bar": "missed, with an error in a change of 4.1% among films, against a bar of 3.5% and 19% for predicting no change", "least_change_taken_as_resolved": "7%"}, "dielectric constant κ": {"bar": "missed, with an error in a change of 37% (45% among films), against a bar of 15% and 90% for predicting no change", "least_change_taken_as_resolved": "57%"}, "mean bond length": {"bar": "missed, with an error in a change of 2.7% among films, against a bar of 2% and 22% for predicting no change", "least_change_taken_as_resolved": "4%"}, "mean coordination number": {"bar": "missed, with an error in a change of 13% (15% among films), against a bar of 10% and 69% for predicting no change", "least_change_taken_as_resolved": "17%"}}}, "atoms_in_the_cell": {"O": 62, "Sn": 23, "Zn": 16}, "density_g_per_cm3": 6.362, "youngs_modulus_gpa": 124.508, "mean_coordination": 5.385, "mean_bond_length_angstrom": 2.054, "formation_energy_ev_per_atom": -1.72, "static_dielectric_constant": 13.029, "refractive_index": 2.114, "bulk_modulus_gpa": 113.732, "shear_modulus_gpa": 47.25, "electronic_dielectric_constant": 4.253, "hse06_gap_between_levels_at_gamma_ev": 2.416, "failures": [], "structure_from_the_learned_potential": {"cubic_cell_side_angstrom": 10.785, "positions_angstrom": {"O": [[5.996, 10.063, 8.007], [8.451, 5.813, 9.347], [4.266, 10.591, 5.707], [5.503, 2.389, 7.204], [8.261, 0.827, 7.403], [9.737, 10.609, 9.862], [8.332, 6.182, 1.253], [3.677, 5.399, 4.975], [0.814, 9.387, 2.483], [4.032, 8.113, 3.95], [10.408, 1.634, 1.057], [8.858, 5.47, 5.076], [6.707, 7.387, 6.647], [2.69, 3.67, 7.235], [3.192, 0.328, 3.126], [0.786, 4.096, 5.127], [1.543, 2.926, 2.94], [7.282, 3.888, 2.327], [1.655, 6.581, 6.8], [9.638, 10.218, 4.77], [1.159, 9.177, 10.491], [9.859, 7.723, 5.928], [4.297, 10.476, 0.513], [0.066, 2.332, 8.584], [8.817, 10.049, 2.0], [0.515, 6.937, 9.255], [2.964, 0.326, 8.203], [8.633, 8.794, 8.229], [0.878, 6.173, 1.03], [7.544, 1.967, 0.146], [10.741, 4.743, 7.561], [1.044, 6.802, 4.214], [4.7, 2.269, 1.922], [9.082, 7.604, 3.366], [8.859, 1.811, 3.251], [6.738, 1.07, 5.017], [1.757, 0.673, 0.464], [6.386, 3.88, 5.21], [9.947, 4.181, 2.638], [3.512, 7.841, 1.359], [1.162, 1.219, 5.854], [6.214, 0.23, 2.643], [0.452, 9.889, 7.478], [1.813, 9.112, 5.109], [5.699, 4.495, 10.629], [6.677, 6.403, 3.77], [4.077, 2.748, 4.535], [9.563, 8.182, 0.084], [7.735, 3.485, 8.06], [4.033, 7.973, 6.806], [3.526, 8.43, 9.547], [5.125, 1.846, 9.757], [6.954, 9.203, 4.743], [2.302, 3.338, 0.438], [3.054, 5.777, 9.746], [6.006, 7.315, 9.569], [6.203, 7.893, 1.468], [6.777, 10.11, 10.595], [9.558, 2.451, 5.88], [5.104, 5.001, 7.837], [4.337, 5.086, 2.272], [9.953, 4.073, 10.783]], "Sn": [[10.491, 8.838, 9.017], [8.016, 0.052, 3.695], [2.189, 10.447, 6.535], [2.123, 7.337, 10.671], [8.373, 5.375, 3.098], [4.876, 0.927, 4.081], [5.609, 9.115, 6.297], [5.862, 1.028, 0.716], [7.859, 10.497, 8.964], [9.919, 6.181, 10.706], [10.755, 8.614, 4.173], [7.968, 7.434, 5.118], [2.804, 7.24, 5.338], [10.577, 10.375, 0.974], [4.539, 3.956, 6.203], [10.769, 5.868, 5.83], [8.816, 2.783, 1.44], [5.968, 3.499, 8.966], [2.722, 1.797, 1.783], [5.172, 8.751, 10.73], [7.535, 2.502, 6.272], [4.984, 6.893, 2.712], [0.809, 2.933, 6.85]], "Zn": [[2.805, 9.26, 2.685], [4.421, 6.784, 8.437], [0.873, 4.286, 1.56], [1.892, 5.3, 8.236], [7.596, 7.17, 8.336], [10.397, 2.757, 4.056], [4.785, 0.82, 8.099], [2.5, 4.098, 4.11], [0.775, 2.2, 10.298], [5.563, 3.769, 3.217], [9.968, 0.382, 6.494], [3.842, 4.542, 0.373], [8.205, 8.26, 1.563], [9.448, 3.861, 8.83], [6.903, 5.939, 10.738], [2.736, 10.352, 9.95]]}}, "structure_relaxed_by_dft": {"cubic_cell_side_angstrom": 10.757, "positions_angstrom": {"O": [[5.971, 10.013, 7.996], [8.418, 5.779, 9.317], [4.255, 10.579, 5.702], [5.485, 2.384, 7.18], [8.227, 0.829, 7.373], [9.709, 10.582, 9.824], [8.309, 6.164, 1.253], [3.689, 5.414, 4.961], [0.813, 9.368, 2.471], [4.061, 8.119, 3.975], [10.39, 1.63, 1.048], [8.83, 5.442, 5.077], [6.666, 7.347, 6.623], [2.693, 3.665, 7.224], [3.171, 0.334, 3.141], [0.811, 4.099, 5.104], [1.534, 2.918, 2.93], [7.259, 3.877, 2.308], [1.652, 6.569, 6.788], [9.619, 10.195, 4.755], [1.143, 9.145, 10.455], [9.837, 7.702, 5.925], [4.279, 10.45, 0.53], [0.073, 2.285, 8.535], [8.802, 10.022, 1.99], [0.513, 6.901, 9.224], [2.944, 0.342, 8.181], [8.596, 8.773, 8.182], [0.861, 6.171, 1.045], [7.529, 1.964, 0.133], [10.714, 4.721, 7.545], [1.05, 6.782, 4.192], [4.684, 2.268, 1.932], [9.058, 7.577, 3.36], [8.838, 1.804, 3.242], [6.722, 1.078, 5.0], [1.752, 0.648, 0.464], [6.376, 3.882, 5.188], [9.925, 4.175, 2.635], [3.489, 7.807, 1.386], [1.18, 1.222, 5.805], [6.19, 0.226, 2.636], [0.461, 9.856, 7.445], [1.809, 9.094, 5.08], [5.687, 4.459, 10.617], [6.655, 6.38, 3.763], [4.05, 2.751, 4.539], [9.515, 8.159, 0.06], [7.719, 3.477, 8.037], [3.998, 7.979, 6.808], [3.518, 8.412, 9.533], [5.105, 1.833, 9.737], [6.955, 9.182, 4.741], [2.293, 3.309, 0.416], [3.041, 5.761, 9.739], [5.984, 7.288, 9.559], [6.174, 7.887, 1.486], [6.762, 10.082, 10.575], [9.548, 2.45, 5.855], [5.096, 4.998, 7.823], [4.293, 5.068, 2.285], [9.944, 4.056, 10.747]], "Sn": [[10.457, 8.807, 8.974], [7.994, 0.05, 3.683], [2.191, 10.426, 6.508], [2.112, 7.32, 10.66], [8.35, 5.357, 3.095], [4.858, 0.942, 4.075], [5.586, 9.086, 6.272], [5.846, 1.03, 0.722], [7.834, 10.479, 8.938], [9.886, 6.161, 10.67], [10.728, 8.592, 4.153], [7.949, 7.406, 5.115], [2.798, 7.232, 5.327], [10.552, 10.348, 0.96], [4.526, 3.959, 6.189], [10.745, 5.847, 5.813], [8.803, 2.777, 1.434], [5.951, 3.486, 8.94], [2.705, 1.781, 1.779], [5.163, 8.735, 10.707], [7.524, 2.508, 6.243], [4.958, 6.874, 2.724], [0.825, 2.927, 6.816]], "Zn": [[2.805, 9.246, 2.687], [4.395, 6.77, 8.424], [0.867, 4.277, 1.535], [1.866, 5.294, 8.239], [7.556, 7.142, 8.318], [10.415, 2.729, 4.029], [4.771, 0.811, 8.069], [2.514, 4.123, 4.062], [0.797, 2.181, 10.241], [5.549, 3.767, 3.215], [9.943, 0.39, 6.474], [3.828, 4.518, 0.381], [8.165, 8.242, 1.551], [9.431, 3.815, 8.805], [6.876, 5.911, 10.724], [2.73, 10.319, 9.912]]}}, "run_times": ["r²SCAN response to a field in our DFT code, 4 runs (101 atoms): 26 to 30 s each on one H100."]}